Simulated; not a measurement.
{"formula": "BiAlO3", "space_group": "Pmc2_1", "property": "Bader charges", "method": {"name": "r²SCAN, with Bader's analysis of the density", "program": "our DFT code", "known_error": "In our tests on over 100 crystals, our DFT code's and VASP's mean charges of an element differed by 0.01 e in the median, and by about 0.3 e at most, in perchlorates, where our DFT code's match a calculation with all the electrons."}, "notes": ["Sites are numbered by element in the order of the structure's list, and are given only where an element's atoms differ by 0.05 e or more.", "A Bader charge is not an oxidation state: in a salt it's usually smaller, and in an alloy it also counts how the atoms share the space.", "Our own script averages the atoms' charges, and gives any maximum of the density on a bond between two like atoms of a non-metal or metalloid to those atoms.", "The values leave out spin–orbit coupling.", "The remaining notes are on the crystal's structure and ground state.", "With spin–orbit coupling a gap in r²SCAN is usually too narrow, so it needn't be nearer the real one than the gap without."], "caution": "The crystal's structure or ground state is in some doubt; see the notes after the results.", "values": {"mean_charges_e": {"Bi": 1.94, "Al": 2.59, "O": -1.51}, "charges_of_unlike_sites_e": {"O1": -1.52, "O2": -1.43, "O3": -1.58}, "mean_basin_volumes_Å3": {"Bi": 17.3, "Al": 3.3, "O": 12.6}}, "structure": {"cell": {"a": 3.637, "b": 5.593, "c": 5.75}, "sites": [["Bi", "2a", 0, 0.1952, 0], ["Al", "2b", 0.5, 0.2953, 0.4372], ["O", "2a", 0, 0.2381, 0.3819], ["O", "2b", 0.5, 0.0222, 0.6247], ["O", "2b", 0.5, 0.4635, 0.144]], "relaxed_in": "r²SCAN", "starting_structure": "a calculated one from the Alexandria database"}, "ground_state": {"method": "r²SCAN", "program": "our DFT code", "energy_above_hull_meV_per_atom": 59, "magnetic_order": "none"}, "notes_on_the_results": {"notes": ["The remaining notes are on the crystal's structure and ground state.", "Another structure of this formula, one built by analogy with a form of BiGaO₃, in space group Pcca, lies 13 meV per atom below the crystal.", "Another structure of this formula, a measured one (COD 4002369) in space group R3c, lies 6 meV per atom below the crystal.", "Without spin–orbit coupling, a wide gap in r²SCAN of an oxide of Bi is typically within about 10% of the measured edge of absorption."]}, "run_times": {"this_property": ["Our DFT code, r²SCAN single point with Bader charges (10 atoms, 320 k-points): 19 s on 4 vCPUs (AMD EPYC)."]}}